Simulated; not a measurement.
{"formula": "LaZrP2", "space_group": "R-3m", "property": "Bader charges", "method": {"name": "r²SCAN, with Bader's analysis of the density", "program": "our DFT code", "known_error": "In our tests on over 100 crystals, our DFT code's and VASP's mean charges of an element differed by 0.01 e in the median, and by about 0.3 e at most, in perchlorates, where our DFT code's match a calculation with all the electrons."}, "notes": ["A Bader charge is not an oxidation state: in a salt it's usually smaller, and in an alloy it also counts how the atoms share the space.", "Our own script averages the atoms' charges, and gives any maximum of the density on a bond between two like atoms of a non-metal or metalloid to those atoms.", "Electrons between the atoms, as in an electride, count as an atom's unless the density has a maximum there."], "structure": {"cell": {"a": 3.953, "c": 19.936}, "sites": [["La", "3a", 0, 0, 0], ["Zr", "3b", 0, 0, 0.5], ["P", "6c", 0, 0, 0.2395]], "relaxed_in": "r²SCAN", "starting_structure": "a calculated one from the Alexandria database"}, "values": {"mean_charges_e": {"La": 1.58, "Zr": 1.83, "P": -1.7}, "mean_basin_volumes_Å3": {"La": 21.4, "Zr": 14.3, "P": 27.1}}, "ground_state": {"method": "r²SCAN", "program": "our DFT code", "energy_above_hull_meV_per_atom": 32, "magnetic_order": "none"}, "run_times": {"this_property": ["Our DFT code, r²SCAN single point with Bader charges (4 atoms, 2,704 k-points): 18 s on 4 vCPUs (AMD EPYC)."]}}